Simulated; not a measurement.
{"formula": "YCuZn3", "space_group": "Cmcm", "property": "orbital make-up of the electronic states", "method": {"name": "r²SCAN, with Löwdin's projections of the states", "program": "our DFT code", "known_error": "In our tests on 61 crystals, our DFT code and VASP agreed within 0.05 eV on a centre and 1 point on a share nine times in ten, but another choice of orbitals often changes a share by 10 to 60% of itself, and typically moves a centre by 0.1 eV, or by 0.3 for an early metal's d and 0.7 for a metal's p."}, "notes": ["Our DFT code projects the states on free atoms' orbitals, made orthogonal by Löwdin's method, and our own script averages over energy, so counts and shares are approximate.", "A shell's centre is the mean energy of the middle 80% of its filled states, over all its element's atoms, and its marks are the means around their 10% and 90% points. Its count includes its share of the bonds, so a formally empty shell has one too.", "In our tests against measurement (in arXiv:1505.05245 and arXiv:2007.11150), r²SCAN put the d states of Zn and Cd 1.6 to 3.2 eV too high.", "Energies are from the Fermi level, and states are counted down to −12 eV, or −17 for Y 4d and Zn 3d. A shell may have gaps between its marks, so its centre is a mean and needn't be a level. Weight in a distant band can pull a mark far out, and the centre too.", "Densities of states are of both spins, and are converged to about 5%, except beside narrow peaks and in dips. Those at the Fermi level are averaged over about 0.1 eV, so beside a steep edge they take in its tail.", "The d shell of Y is wide enough to take in part of the neighbours' states, so its weight in the filled states and at the Fermi level can be too high."], "caution": "Some of these results are doubtful; see the notes after them.", "structure": {"cell": {"a": 5.656, "b": 10.731, "c": 5.657}, "sites": [["Y", "4c", 0, 0.2485, 0.25], ["Cu", "4c", 0, 0.6404, 0.25], ["Zn", "4c", 0, 0.8624, 0.25], ["Zn", "8e", 0.2604, 0, 0]], "relaxed_in": "r²SCAN", "starting_structure": "a calculated one from the Alexandria database"}, "values": {"filled_shells": {"Y 4d": {"electrons_per_atom": 2.5, "centre_eV": -2.09, "lower_mark_eV": -6.0, "upper_mark_eV": -0.2}, "Cu 3d": {"electrons_per_atom": 9.8, "centre_eV": -3.26, "lower_mark_eV": -3.9, "upper_mark_eV": -2.6}, "Zn 3d": {"electrons_per_atom": 10.0, "centre_eV": -7.44, "lower_mark_eV": -7.9, "upper_mark_eV": -6.9}}, "states_at_the_fermi_level_per_eV_per_atom": 0.51, "mean_states_per_eV_per_atom_in_ranges_from_the_fermi_level": {"−1.5 to 0 eV": 0.46, "−0.3 to 0 eV": 0.48, "0 to 0.3 eV": 0.56, "0 to 1.5 eV": 0.41}, "shares_at_the_fermi_level_percent": {"Y 4d": 44, "Cu 3d": 4, "Zn 3d": 1, "the rest": 51}, "states_at_the_fermi_level_per_eV_per_atom_of_its_element": {"Y 4d": 1.12, "Cu 3d": 0.099, "Zn 3d": 0.01}}, "ground_state": {"method": "r²SCAN", "program": "our DFT code", "energy_above_hull_meV_per_atom": 54, "magnetic_order": "none"}, "notes_on_the_results": {"notes": ["Within 1.5 eV of the Fermi level the density of states, per eV and atom and averaged over about 0.1 eV, is highest (0.57) at +0.15 eV. It stays above half of that from −1.83 to +1.13 eV, which reaches beyond those 1.5 eV. Within 1.5 eV of the Fermi level it is lowest (0.18) at the upper end of that range.", "The rest of the states lies in shells that aren't named, such as most elements' outer s, or in no orbital, as between the atoms. At the Fermi level it is so large that the named shells are a poor description. Most metals' empty p shells aren't projected on, so their neighbours' counts and shares take in part of that weight."]}, "run_times": {"this_property": ["Our DFT code, r²SCAN single point with density of states (10 atoms, 7×7×7 k-mesh, 2,028-point k-mesh for the density of states): 29 s on 16 vCPUs (AMD EPYC)."]}}